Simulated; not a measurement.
{"formula": "Ca5CuAg4", "space_group": "P4/mmm", "property": "optical response and colour of a metal", "method": {"name": "r²SCAN", "program": "dft", "known_error": "In our tests on 21 metals, its reflectance near 633 nm missed the measured one by 4 percentage points in the median, but by 19 to 28 in copper, TiN and AuAl₂, and in an earlier test by 38 in VN."}, "notes": ["The spectrum is that of independent particles, without local fields or spin–orbit coupling. The free electrons' damping isn't calculated, but taken as 0.1 eV. The transitions between bands are smeared by 0.1 eV, and their lifetimes, which would smooth peaks and dips, are left out.", "A reflectance is a flat surface's at normal incidence, and the colour is that of its mirror reflection in daylight. They and ε are means over polarisations. The film is free-standing and has that mean ε, and the sunlight is AM1.5G. The sphere is far smaller than the wavelength, and a value for a range is a mean over photon energy. The dip is the lowest clear local minimum from 390 to 750 nm, and its place is only rough.", "r²SCAN puts the filled d bands of Ag too high, so any transitions from them begin too low, in a true metal by some tenths of an eV.", "The lowest plasmon is taken as the first energy at which ε₁ rises through zero with an ε₂ under 2, or under 5 if that zero is sharp. The strongest peak of energy loss can lie far higher. Over 8 eV ε₁ often grazes zero, so the plasmon can be many eV wide, and another zero could have counted. Its energy hasn't been tested against measurement."], "values": {"unscreened_plasma_energy_of_free_electrons_eV": 6.25, "polarisation_of_plasmon_and_onset": "none, as they are those of the mean ε", "lowest_plasmon_eV": 10.26, "interband_onset_eV": null, "reflectance_percent": {"450 nm": 47, "550 nm": 67, "633 nm": 69, "650 nm": 67}, "permittivity_at_633_nm": {"ε1": -9.9, "ε2": 9.2}, "dip_in_reflectance": {"wavelength_nm": 720, "reflectance_percent": 59}, "interband_ε2": {"0.5 eV": 3.0, "0.75 eV": 2.2, "1 eV": 3.1, "1.25 eV": 4.5, "1.5 eV": 6.9, "2 eV": 7.8, "3 eV": 4.5, "5 eV": 2.7}, "plasmonic_quality_−ε1/ε2_at_633_nm": 1.1, "colour_CIELAB": {"L*": 85, "a*": -3, "b*": 16, "C*": 16}, "sunlight_absorbed_by_an_opaque_piece_percent": 29, "daylight_through_a_10_nm_film_percent": 51, "width_of_hyperbolic_range_eV": 0.0, "absorption_of_a_small_sphere_in_water_um2_per_um3": {"400 to 700 nm": 45, "700 to 1350 nm": 7.9}, "mean_interband_ε2_from_800_to_2500_nm": 3.7}, "structure": {"cell": {"a": 3.659, "c": 18.231}, "sites": [["Ca", "1a", 0, 0, 0], ["Ca", "2g", 0, 0, 0.2028], ["Ca", "2g", 0, 0, 0.4062], ["Cu", "1d", 0.5, 0.5, 0.5], ["Ag", "2h", 0.5, 0.5, 0.1016], ["Ag", "2h", 0.5, 0.5, 0.3046]], "relaxed_in": "r²SCAN", "starting_structure": "a calculated one from the Alexandria database"}, "ground_state": {"method": "r²SCAN", "program": "dft", "energy_above_hull_meV_per_atom": 50, "magnetic_order": "none"}, "notes_on_the_results": {"notes": ["The free electrons' plasma energy is 6.25 eV (6.3 across c and 6.2 along c). The mean ε₁ first rises through zero at 4.05 eV, but with an ε₂ of 2.6 that is too damped to count as a plasmon. With such a loss a zero counts only if its width is under a fifth of its energy, and this one's width is 1.03 eV. The lowest zero that is sharp, or has little loss, is the plasmon at 10.26 eV.", "Up to 8 eV, the mean ε₂ of the transitions between bands has local peaks of 12 at 1.8 eV, 4.4 at 4.5 eV and 4.0 at 6.1 eV. It is already over 1 at 0.3 eV, the lowest energy that is looked at, so no onset is given. A clear window, in which it stays under 1 just above the plasmon, is looked for only where the plasmon lies under 5 eV.", "Between 0.5 and 5 eV, a small sphere of it in water absorbs with its most prominent peak at 3.53 eV, where its cross-section for each volume is 84 μm² per μm³ and ε is −1.7 + 3.4i. The sphere's plasmon needs ε₁ near −3.5 and a small ε₂.", "From 7.33 eV to 7.48 eV, ε₁ is negative for one polarisation and positive for another. But to count as hyperbolic it has to be larger in size than ε₂ in both, and no such range is 0.05 eV wide. Within that stretch it comes nearest at 7.44 eV, where ε is 0.08 + 2.3i across c and −0.05 + 2.2i along c."]}, "run_times": {"this_property": ["r²SCAN single point with independent-particle optics (10 atoms, 288 k-points, 169 bands, k·p interpolation between the k-points): 2.3 min on 4 vCPUs (AMD EPYC)."]}}